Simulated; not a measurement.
{"formula": "Ti10CoSnSb4", "space_group": "I422", "property": "Mössbauer parameters", "of": {"nucleus": "119Sn"}, "method": {"name": "r²SCAN", "program": "dft", "known_error": "In our tests its isomer shifts missed 27 measured ones by 0.12 mm/s on average, and its splittings were typically a quarter off, and too large for tin(II)."}, "notes": ["The parameters are for atoms at rest. Velocities are for the γ ray of 23.87 keV. The splitting has the sign of eQVzz, for the excited level's tabulated quadrupole moment Q of −132 mb (Stone, IAEA, INDC(NDS)-0833, 2021).", "The hyperfine field rests on the calculated magnetic order, leaves out its orbital and dipolar parts, and isn't given as a value. At Sb in Pd₂MnSb it was 15% too large (Phys. Rev. C 13, OSTI 7362589).", "The isomer shift is against CaSnO₃ or SnO₂, from the density at the nucleus by a straight line that is fitted to the measured shifts of 27 sites. How well it ranks similar crystals hasn't been tested.", "Spin–orbit coupling is left out, which can move the gradients at and beside Sn and Sb. In our tests it moved some heavy elements' by next to nothing, and Bi's in Bi₂Se₃ by over half.", "The gradients are those of the magnetic state, whose order, uneven filling of the orbitals or slight distortion can give a site a gradient or an asymmetry that the structure's symmetry forbids.", "The remaining notes are on the crystal's structure and ground state.", "r²SCAN puts the magnetic metals Cr, Fe and Co too low in energy beside many of their compounds, so one that has been made can seem unstable, most of all where that element is among its competing phases.", "r²SCAN can give a metal moments that are too large, or that the real one lacks, and can choose the wrong order."], "structure": {"cell": {"a": 10.457, "c": 5.234}, "sites": [["Ti", "4c", 0, 0.5, 0], ["Ti", "16k", 0.0752, 0.2188, 0.2381], ["Co", "2a", 0, 0, 0], ["Sn", "2b", 0, 0, 0.5], ["Sb", "8j", 0.1634, 0.6634, 0.25]], "relaxed_in": "r²SCAN", "starting_structure": "a calculated one, made by putting other elements into a structure from the Materials Project or the Crystallography Open Database and relaxing it with the learned potential PET-OMat"}, "values": {"sites": {"Sn": {"isomer_shift_mm_per_s": 1.62, "quadrupole_splitting_mm_per_s": 0.03, "Vzz_1e21_V_per_m2": -0.31, "asymmetry": 0, "Vzz_axis": "along c (towards a neighbouring Co)", "contact_hyperfine_field_T": null}}}, "ground_state": {"method": "r²SCAN", "program": "dft", "energy_above_hull_meV_per_atom": 12, "magnetic_order": "ferromagnetic"}, "notes_on_the_results": {"notes": ["At Sn the calculation gives a contact hyperfine field of +7.3 T, counted as positive along the crystal's net spin moment.", "By Löwdin's projections, Sn's valence shell holds 1.38 s and 3.45 p electrons, of which the p orbital along the axis of Vzz holds 1.15 electrons, and the two across it 1.15 each on average. These counts move charge from anions to cations, so they compare only between sites with like neighbours, and to about 0.03 electron. In our tests an imbalance of under 0.2 electron followed the gradient poorly. In a few test crystals an s electron was worth about +3.6 mm/s of shift, and a p electron −0.4."]}, "run_times": {"this_property": ["r²SCAN single point with electric field gradients, 2 runs (16 atoms, spin-polarised): 66 s (320 k-points) and 2.5 min (648 k-points) on 16 vCPUs (AMD EPYC).", "r²SCAN single point (16 atoms, 320 k-points, spin-polarised): 96 s on 16 vCPUs (AMD EPYC).", "Together these used 83 vCPU-minutes."]}}